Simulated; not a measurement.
{"material": "amorphous SiO₂/largely crystalline HfO₂ with an oxide layer of 75% Dy and 25% Y", "family": "dipole layers between amorphous silica and largely crystalline hafnia", "design": {"dopant": "Y", "codopant": "Dy", "share": 75}, "added_cations_1e14_per_cm2": {"Dy": 5.44, "Y": 1.81}, "method": "Learned potentials made this structure. NEP89 quenched the two films, and PET-MAD relaxed them, and then, with every mass set to 25 u, melted the middle of the stack at 5000 K, held it at 3200 K for 4.5 ps, cooled it to 1400 K in 9 ps and then to 100 K, and relaxed it. r²SCAN in our DFT code at 500 eV (PAW, Γ point, dipole correction) then relaxed it for up to 12 steps, towards 0.12 eV/Å. Atoms tagged 0 stayed where the potentials put them, and those tagged 2 moved as one body. The undoped stacks' and crystalline oxides' values were calculated beforehand in our DFT code, with the same PAW files. A threshold shift is the vacuum step of a blank, which is the same stack with a layer of HfO₂, less this stack's. The learned potential is poor for open 4f shells, so it melted Y in place of Dy, and only the DFT relaxation tells the two apart. There Dy is trivalent, with its 4f electrons held in the core, so their levels are left out of the gap.", "check_against_measurements": "This method missed its check: for six elements, differences between mean shifts were 0.32 V off, where 0.25 was allowed and predicting no change gives 0.44. That supports a large change's direction, and not its size. The other quantities are unchecked. Measured with Dy alone, in other stacks: about −0.25 V from a 1 nm cap, of which an unknown share reached the interface (Van Elshocht et al., Journal of Vacuum Science and Technology B 27, 209, 2009). Measured with Y alone, in other stacks: −0.14 V for 0.1 nm of its oxide, and −0.22 V for 0.7 nm (Zheng et al., IEEE Transactions on Electron Devices, 2022).", "limits": "There is no silicon channel, gate metal or fixed charge, and the layer was put at the interface by hand. The potentials have no explicit long-range electrostatics. PET-MAD's energies favour large dipoles more than r²SCAN's do, so it probably exaggerates differences between layers. The slab's free faces can set its gap. The melt's height is fixed by an assumed volume for each oxide, which the added thickness mostly repeats.", "note": "This is one small glass. Its step scatters from glass to glass by 0.6 to 1.2 V, depending on the layer, so only the mean of many is a prediction. A state's shares are as our DFT code divides it among the atoms, and another division would give other shares.", "caution": "Some of these results are doubtful; see the notes after them.", "zero_of_the_shifts": "The blank only adds HfO₂ to HfO₂, which should shift nothing, yet its vacuum step lies 0.26 ± 0.05 V from that of the stack with no layer, for an unknown cause. So the zero of these shifts is unsure by about that much, and those from the blank were mostly more negative than the measured ones.", "threshold_shift_of_all_cells_V": {"mean": -0.321, "standard_error": 0.068, "cells": 128, "mean_from_the_stack_with_no_layer": -0.056}, "r2SCAN": {"vacuum_step_hafnia_less_silica_eV": -0.391, "slab_gap_eV": 3.935, "highest_filled_state_shares": {"O": 0.96, "Si": 0.0, "Hf": 0.04, "Dy": 0.0, "Y": 0.0}, "lowest_empty_state_shares": {"O": 0.47, "Si": 0.0, "Hf": 0.52, "Dy": 0.0, "Y": 0.01}, "threshold_shift_V": -0.383, "largest_force_left_eV_per_angstrom": 0.046, "dopants": {"Dy": {"effective_coordination_number": 5.37, "oxygen_bond_angstrom": 2.278, "share_of_its_oxygens_on_Si": 0.52, "share_of_its_oxygens_on_Hf": 0.48}, "Y": {"effective_coordination_number": 5.82, "oxygen_bond_angstrom": 2.285, "share_of_its_oxygens_on_Si": 0.0, "share_of_its_oxygens_on_Hf": 1.0}}, "Si_O_Si_bridges": 42, "oxygens_on_one_Si": 12, "O_O_bonds": 0}, "structure_from_the_learned_potentials": {"cell_angstrom": [10.5, 10.5, 29.0], "elements": "O O O O O O Si O O O O Si O Si O O O O O O Si Si O O O Si O O Si Si O O Si O O O Si Si O O O Si O Si O Si O O O O O Si Si Si O O Si Si O Si O Si O Si O O O Si O O O Si O O O Hf O O O Hf Hf Hf O O O Hf Hf O O O O O O O O O O O Hf O O Hf O Hf O Hf O O Hf Hf O O Hf O O Hf Hf Hf O O O O O Hf Hf Hf O O O O O O Hf O O O Hf Hf O O Hf Hf O O O O Dy O O Y O O O O O Dy Dy O Y O Dy Dy Dy O", "tags": "10001101011011010100010001101011110100110100101110011000110110110010001012112222121121221212222111111221211221212112211222212111121221121112221211111111111111111111", "positions_angstrom": [[9.149, 9.181, 12.389], [0.661, 9.747, 8.12], [6.392, 0.08, 5.855], [7.056, 6.276, 7.745], [9.481, 1.651, 11.896], [6.654, 4.464, 9.794], [3.548, 4.322, 8.367], [1.316, 0.339, 12.602], [1.014, 5.761, 5.497], [1.786, 9.156, 10.543], [6.133, 9.276, 13.018], [2.032, 4.522, 5.796], [2.598, 4.974, 12.101], [6.726, 9.521, 9.885], [0.21, 8.219, 6.002], [8.821, 2.3, 9.444], [8.786, 9.761, 6.845], [3.596, 5.346, 9.609], [6.623, 9.384, 8.27], [3.448, 2.837, 9.014], [7.683, 5.137, 8.676], [4.946, 10.103, 12.236], [4.848, 4.446, 7.398], [6.923, 8.059, 5.92], [3.56, 4.6, 5.144], [10.243, 6.295, 9.513], [4.769, 6.526, 11.726], [0.083, 6.417, 7.909], [1.57, 10.222, 9.371], [8.781, 2.547, 7.87], [7.383, 8.171, 10.491], [4.806, 3.895, 11.529], [1.956, 9.258, 12.165], [3.528, 9.336, 12.497], [0.452, 0.403, 5.742], [1.304, 2.887, 11.887], [10.4, 6.648, 6.299], [6.131, 1.59, 6.423], [0.71, 5.249, 10.346], [7.713, 7.716, 14.84], [1.228, 3.154, 5.347], [1.029, 4.584, 11.806], [7.602, 1.926, 6.982], [0.953, 1.858, 6.308], [10.044, 7.712, 10.298], [5.069, 4.354, 5.791], [8.775, 5.695, 9.691], [5.353, 9.938, 10.622], [7.038, 2.382, 11.375], [2.431, 1.623, 6.918], [10.278, 2.245, 7.362], [0.597, 1.424, 11.604], [8.271, 1.578, 10.75], [3.51, 1.493, 8.11], [5.62, 2.829, 5.471], [5.017, 1.381, 7.576], [8.786, 8.003, 11.336], [6.465, 3.91, 11.346], [8.871, 6.285, 5.812], [3.945, 5.305, 11.196], [0.8, 0.994, 10.07], [7.275, 6.494, 6.153], [8.452, 6.784, 12.339], [8.569, 5.758, 17.007], [2.263, 4.556, 7.408], [8.531, 4.134, 7.738], [7.861, 0.122, 10.281], [10.399, 9.663, 6.675], [6.222, 5.468, 5.399], [3.064, 0.186, 8.919], [1.232, 8.101, 12.936], [7.186, 9.444, 6.734], [4.209, 0.707, 20.264], [4.075, 10.226, 23.843], [7.784, 1.774, 20.114], [9.49, 0.837, 19.142], [9.311, 2.579, 21.842], [7.571, 7.785, 23.798], [7.577, 10.228, 23.846], [5.822, 3.826, 23.426], [8.487, 3.809, 20.026], [7.574, 1.168, 22.321], [10.05, 2.89, 19.307], [3.305, 2.052, 18.29], [4.072, 2.533, 23.793], [3.587, 3.168, 16.574], [4.077, 6.413, 22.32], [9.324, 0.049, 22.032], [3.743, 4.304, 14.871], [4.072, 4.976, 23.851], [10.02, 9.35, 18.636], [2.317, 2.572, 21.841], [0.577, 4.972, 23.856], [9.319, 7.826, 21.84], [5.826, 0.05, 22.029], [2.028, 7.162, 17.813], [7.683, 1.649, 14.71], [5.65, 7.924, 18.339], [2.442, 7.37, 19.7], [6.972, 6.073, 17.121], [7.623, 9.224, 19.969], [5.827, 9.078, 23.418], [5.82, 2.576, 21.838], [0.503, 8.332, 16.954], [7.572, 4.977, 23.855], [0.015, 3.25, 17.23], [7.793, 6.256, 20.121], [0.567, 2.53, 23.796], [9.321, 3.827, 23.43], [5.645, 5.827, 18.824], [5.826, 5.297, 22.036], [6.561, 4.11, 19.371], [7.574, 6.416, 22.326], [3.314, 9.115, 19.437], [4.879, 7.222, 15.214], [2.328, 9.075, 23.419], [0.578, 6.41, 22.323], [5.604, 9.485, 19.713], [4.105, 6.334, 20.144], [2.333, 7.822, 21.834], [7.567, 2.534, 23.799], [4.081, 7.783, 23.791], [9.325, 5.3, 22.043], [2.337, 0.429, 18.92], [4.074, 1.164, 22.318], [9.068, 7.837, 19.725], [0.478, 6.898, 20.191], [4.315, 5.064, 17.605], [0.77, 0.724, 20.176], [0.582, 7.781, 23.79], [0.693, 1.398, 17.659], [2.326, 5.294, 22.033], [9.325, 9.079, 23.423], [6.63, 9.874, 15.936], [2.908, 1.803, 15.2], [0.575, 10.222, 23.849], [6.913, 1.247, 16.552], [6.3, 7.925, 16.289], [0.977, 6.976, 15.531], [2.322, 0.046, 22.03], [0.573, 1.162, 22.323], [2.323, 3.826, 23.426], [9.294, 7.121, 17.598], [5.827, 7.825, 21.834], [10.327, 2.56, 15.324], [4.715, 1.128, 12.686], [3.503, 2.783, 13.294], [9.0, 5.194, 15.546], [10.118, 9.401, 15.377], [2.955, 6.134, 15.998], [1.902, 9.816, 17.136], [10.485, 4.886, 12.975], [7.052, 4.586, 12.69], [6.03, 0.336, 18.377], [1.746, 4.138, 16.932], [6.34, 6.916, 13.125], [1.046, 0.679, 15.551], [8.604, 1.563, 17.473], [5.38, 2.245, 19.286], [5.557, 2.621, 16.93], [8.826, 3.56, 14.041], [7.996, 9.944, 14.11], [10.042, 7.222, 13.935], [8.981, 4.565, 18.037]]}, "structure_after_r2SCAN": {"cell_angstrom": [10.5, 10.5, 29.0], "elements": "O O O O O O Si O O O O Si O Si O O O O O O Si Si O O O Si O O Si Si O O Si O O O Si Si O O O Si O Si O Si O O O O O Si Si Si O O Si Si O Si O Si O Si O O O Si O O O Si O O O Hf O O O Hf Hf Hf O O O Hf Hf O O O O O O O O O O O Hf O O Hf O Hf O Hf O O Hf Hf O O Hf O O Hf Hf Hf O O O O O Hf Hf Hf O O O O O O Hf O O O Hf Hf O O Hf Hf O O O O Dy O O Y O O O O O Dy Dy O Y O Dy Dy Dy O", "tags": "10001101011011010100010001101011110100110100101110011000110110110010001012112222121121221212222111111221211221212112211222212111121221121112221211111111111111111111", "positions_angstrom": [[9.266, 9.237, 12.188], [0.661, 9.747, 8.12], [6.392, 0.08, 5.855], [7.056, 6.276, 7.745], [9.516, 1.653, 11.873], [6.644, 4.458, 9.749], [3.548, 4.322, 8.367], [1.36, 0.314, 12.564], [1.014, 5.761, 5.497], [1.856, 9.131, 10.509], [6.237, 9.279, 12.907], [2.032, 4.522, 5.796], [2.622, 4.962, 12.023], [6.731, 9.502, 9.874], [0.21, 8.219, 6.002], [8.839, 2.297, 9.439], [8.786, 9.761, 6.845], [3.613, 5.378, 9.572], [6.623, 9.384, 8.27], [3.448, 2.837, 9.014], [7.683, 5.137, 8.676], [5.001, 10.073, 12.183], [4.848, 4.446, 7.398], [6.923, 8.059, 5.92], [3.56, 4.6, 5.144], [10.265, 6.24, 9.486], [4.786, 6.559, 11.676], [0.083, 6.417, 7.909], [1.584, 10.196, 9.358], [8.781, 2.547, 7.87], [7.454, 8.16, 10.41], [4.833, 3.917, 11.46], [2.017, 9.216, 12.126], [3.574, 9.334, 12.514], [0.452, 0.403, 5.742], [1.359, 2.847, 11.79], [10.4, 6.648, 6.299], [6.131, 1.59, 6.423], [0.747, 5.153, 10.226], [7.893, 7.729, 14.668], [1.228, 3.154, 5.347], [1.079, 4.534, 11.696], [7.602, 1.926, 6.982], [0.953, 1.858, 6.308], [10.131, 7.68, 10.206], [5.069, 4.354, 5.791], [8.785, 5.672, 9.693], [5.324, 9.847, 10.561], [7.092, 2.43, 11.386], [2.431, 1.623, 6.918], [10.278, 2.245, 7.362], [0.623, 1.39, 11.569], [8.281, 1.585, 10.744], [3.51, 1.493, 8.11], [5.62, 2.829, 5.471], [5.017, 1.381, 7.576], [8.879, 8.012, 11.224], [6.484, 3.937, 11.308], [8.871, 6.285, 5.812], [3.976, 5.333, 11.154], [0.791, 0.953, 10.041], [7.275, 6.494, 6.153], [8.558, 6.797, 12.22], [8.748, 5.74, 16.742], [2.263, 4.556, 7.408], [8.531, 4.134, 7.738], [7.809, 0.152, 10.285], [10.399, 9.663, 6.675], [6.222, 5.468, 5.399], [3.064, 0.186, 8.919], [1.287, 8.032, 12.828], [7.186, 9.444, 6.734], [4.416, 0.673, 19.961], [4.29, 10.209, 23.52], [7.986, 1.764, 19.808], [9.681, 0.781, 18.859], [9.526, 2.562, 21.518], [7.786, 7.769, 23.474], [7.792, 10.211, 23.522], [6.037, 3.81, 23.102], [8.703, 3.767, 19.726], [7.789, 1.151, 21.997], [10.252, 2.841, 19.007], [3.51, 2.046, 18.032], [4.287, 2.516, 23.469], [3.794, 3.163, 16.341], [4.292, 6.396, 21.996], [9.539, 0.032, 21.708], [3.933, 4.272, 14.615], [4.286, 4.959, 23.528], [10.273, 9.31, 18.351], [2.532, 2.556, 21.517], [0.792, 4.956, 23.532], [9.534, 7.81, 21.516], [6.041, 0.033, 21.705], [2.296, 7.167, 17.512], [7.841, 1.61, 14.474], [5.867, 7.916, 18.109], [2.661, 7.347, 19.402], [7.16, 6.058, 16.876], [7.875, 9.252, 19.658], [6.042, 9.061, 23.094], [6.035, 2.559, 21.514], [0.734, 8.301, 16.689], [7.787, 4.96, 23.532], [0.241, 3.217, 16.962], [7.995, 6.251, 19.808], [0.782, 2.514, 23.472], [9.536, 3.81, 23.106], [5.863, 5.802, 18.561], [6.041, 5.28, 21.712], [6.773, 4.089, 19.084], [7.789, 6.399, 22.002], [3.501, 9.099, 19.135], [5.084, 7.188, 14.975], [2.543, 9.058, 23.095], [0.793, 6.393, 22.0], [5.824, 9.483, 19.459], [4.309, 6.304, 19.845], [2.548, 7.805, 21.51], [7.782, 2.517, 23.475], [4.296, 7.766, 23.468], [9.54, 5.284, 21.72], [2.545, 0.407, 18.608], [4.289, 1.147, 21.994], [9.289, 7.816, 19.415], [0.689, 6.868, 19.864], [4.531, 5.039, 17.339], [0.977, 0.698, 19.865], [0.797, 7.764, 23.466], [0.907, 1.371, 17.368], [2.54, 5.278, 21.71], [9.54, 9.062, 23.1], [6.759, 9.858, 15.72], [3.055, 1.789, 15.009], [0.79, 10.205, 23.525], [7.085, 1.218, 16.316], [6.465, 7.922, 16.082], [1.148, 6.883, 15.318], [2.537, 0.03, 21.706], [0.788, 1.146, 21.999], [2.538, 3.809, 23.102], [9.496, 7.088, 17.319], [6.042, 7.808, 21.51], [10.491, 2.56, 15.058], [4.802, 1.118, 12.547], [3.548, 2.748, 13.116], [9.129, 5.23, 15.251], [10.277, 9.336, 15.148], [3.146, 6.103, 15.714], [2.115, 9.796, 16.808], [10.509, 4.844, 12.822], [7.083, 4.661, 12.607], [6.242, 0.334, 18.125], [1.952, 4.128, 16.677], [6.442, 6.924, 13.001], [1.199, 0.644, 15.274], [8.816, 1.478, 17.181], [5.583, 2.242, 19.016], [5.76, 2.614, 16.669], [8.909, 3.52, 13.846], [8.171, 9.917, 13.946], [10.099, 7.123, 13.844], [9.178, 4.517, 17.725]]}, "notes_on_the_results": {"known_limit": "Where our DFT code holds a lanthanide's 4f shell in the core, it uses pslibrary's PAW files with an added f projector. That projector was set by agreement with VASP, so a repeat in VASP isn't wholly independent. "}, "run_times": ["melt and quench of 2 cells with the learned potential PET-MAD, 64 runs (164 atoms): 2,912 to 4,964 s each on 4 vCPUs (AMD EPYC, Intel Xeon).", "r²SCAN relaxation in our DFT code, 128 runs (164 atoms): 131 to 1,145 s each on 16 vCPUs (AMD EPYC, Intel Xeon).", "HSE06 single point in our DFT code, 4 runs (164 atoms): 548 to 1,209 s each on 16 vCPUs (AMD EPYC, Intel Xeon)."]}